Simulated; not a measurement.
{"film": "amorphous InGaZnO₄ (cooled at 3 K/ps)", "defect": "none", "method": "Plane-wave PAW DFT in VASP 6.6.1, with the potentials In_d, Ga_d_GW, Zn, O and H, at 450 eV, in a periodic amorphous cell of about 72 metal atoms, made self-consistent at the one k-point (¼, ¼, ¼). Each run begins with a rough one in PBEsol, which in a charged cell gives a BRMIX warning, as it starts from neutral atoms. Every run is a single point at a structure that r²SCAN relaxed in our DFT code, in a cell that a learned potential had quenched. r²SCAN and LAK are meta-GGAs, and HSE06 is a screened hybrid. A quadrupole coupling, as NMR sees it, is C_Q = eQV_zz/h, where V_zz is the largest principal value in size of the electric field gradient at the nucleus, with the atoms at rest and no spin. η is that tensor's asymmetry, from 0 to 1, and near 1 the sign of C_Q means little. Q is 2.85783 for ²H, −25.58 for ¹⁷O, 772 for ¹¹⁵In, 107 for ⁷¹Ga and 122 for ⁶⁷Zn, in mb (Pyykkö, Mol. Phys. 116, 1328, 2018), the last good to 8%. The cores are frozen, so their polarisation is left out. Semicore r²SCAN frees the s and p shells under the metals' d shells, with their _sv_GW potentials at 520 eV. In, Ga and Zn count as bonded to O within 2.65, 2.35 and 2.5 Å, and to H within 2.45, 2.2 and 2.25, and H to O within 1.3.", "film's_making": "The film is modelled by 8 cubic, periodic and stoichiometric cells of 168 atoms, with no surface and no hydrogen of their own. A learned potential cooled each from a melt, at 3 K/ps from 1,900 to 700 K, at no pressure. r²SCAN relaxed the cells to zero pressure, though a cube keeps a shear stress of about 1 GPa, and aged them: it put a vacancy (neutral, and +2) or a proton at each O, or a hydride beside each metal atom, relaxed, undid that and relaxed again, and kept any form that was over 0.04 eV lower with no O–O or metal–metal bond. A wider search can still find lower ones. A sputtered or ALD film isn't made so, and its structure may differ.", "known_errors": "Against PySCF's r²SCAN with all electrons in 11 small molecules, the gradients at In, Ga and Zn were on average 10 to 12% too small with the usual potentials, and 2 to 4% with semicore ones, which free the next s and p shells. With either they were about 4% too small at O, and 3% too large at H. In four cells of amorphous InGaZnO₄, semicore potentials raised In's by 10%, Ga's by 9% and Zn's by 4%. No value here is corrected for that. In five defects' cells with the usual potentials, a cutoff of 600 eV or four k-points moved an element's in r²SCAN by under 1% on average. No larger cell was tried, and no second code has repeated a film.", "lab_check": "Against seven measured couplings of Zn, Ga and O in crystalline oxides and hydroxides, r²SCAN's median miss was 20%, which misses our bar of 15%, LAK's 20% and HSE06's 18%. r²SCAN's were 20 to 26% too small at three Ga, 43% at the one Zn, and up to 17% too large at three O. With semicore potentials, which we tried afterwards, its median miss was 18%. We found none at In or H, or in a film.", "series": "Quadrupole couplings: perfect cells of amorphous InGaZnO₄ (cooled at 3 K/ps)", "cell": {"name": "cell 4", "atoms": "In24 Ga24 Zn24 O96", "side_Å": 12.76, "film's_density_g/cm³": 5.88}, "¹¹⁵In": {"columns": "the atom (and its neighbours), its shortest and longest bonds in Å, C_Q in MHz in r²SCAN, LAK, HSE06 and semicore r²SCAN, and η in r²SCAN", "rows": ["0 (6 O) 2.05 2.30 -110 -111 -116 -116 0.88", "1 (6 O) 2.05 2.43 -325 -324 -345 -350 0.95", "2 (6 O) 2.06 2.33 -226 -225 -238 -239 0.95", "3 (6 O) 2.10 2.44 330 327 346 363 0.08", "4 (6 O) 2.10 2.52 231 230 244 242 0.53", "5 (6 O) 2.03 2.34 -358 -356 -378 -374 0.33", "6 (6 O) 2.15 2.34 110 110 117 125 0.93", "7 (6 O) 2.05 2.43 304 304 320 325 0.59", "8 (6 O) 2.13 2.36 246 245 258 268 0.08", "9 (5 O) 2.06 2.45 295 291 312 310 0.23", "10 (6 O) 2.09 2.31 127 125 132 131 0.86", "11 (6 O) 2.14 2.35 155 154 162 161 0.80", "12 (6 O) 2.12 2.49 -144 -142 -150 -156 0.96", "13 (6 O) 2.10 2.24 -132 -131 -140 -146 0.90", "14 (5 O) 2.04 2.40 -193 -192 -206 -203 0.65", "15 (6 O) 2.09 2.52 -255 -254 -271 -279 0.53", "16 (6 O) 2.12 2.24 103 101 110 107 0.74", "17 (5 O) 2.07 2.34 245 242 253 271 0.76", "18 (6 O) 2.09 2.40 -238 -236 -251 -254 0.88", "19 (6 O) 2.09 2.38 -233 -232 -245 -244 0.81", "20 (6 O) 2.07 2.42 -252 -251 -268 -281 0.36", "21 (6 O) 2.05 2.25 168 167 173 173 0.57", "22 (6 O) 2.11 2.43 95 95 99 109 0.30", "23 (5 O) 2.02 2.21 -265 -262 -281 -283 0.48"], "mean_size_of_C_Q_MHz": {"all": {"r²SCAN": 214, "LAK": 213, "HSE06": 226, "semicore r²SCAN": 230}, "the 4 with 5 O": {"r²SCAN": 249, "LAK": 247, "HSE06": 263, "semicore r²SCAN": 267}, "the 20 with 6 O": {"r²SCAN": 207, "LAK": 206, "HSE06": 218, "semicore r²SCAN": 222}}}, "⁷¹Ga": {"columns": "the atom (and its neighbours), its shortest and longest bonds in Å, C_Q in MHz in r²SCAN, LAK, HSE06 and semicore r²SCAN, and η in r²SCAN", "rows": ["24 (4 O) 1.83 1.87 7.9 7.9 8.0 8.6 0.47", "25 (5 O) 1.88 2.16 -11.1 -11.3 -11.7 -12.0 0.32", "26 (4 O) 1.80 1.89 -19.0 -19.0 -20.1 -20.7 0.60", "27 (4 O) 1.84 1.93 -15.9 -16.0 -16.6 -17.5 0.74", "28 (5 O) 1.86 2.07 -18.2 -18.4 -18.9 -20.5 0.70", "29 (4 O) 1.82 1.86 -14.4 -14.5 -15.0 -15.9 0.90", "30 (4 O) 1.81 1.90 -25.0 -25.2 -26.3 -27.5 0.96", "31 (4 O) 1.81 1.85 27.4 27.3 28.3 29.9 0.46", "32 (4 O) 1.79 1.89 -14.8 -14.8 -15.6 -16.2 0.39", "33 (4 O) 1.82 1.88 -15.0 -15.1 -15.6 -16.0 0.73", "34 (5 O) 1.84 2.29 17.2 17.5 17.8 18.3 0.75", "35 (4 O) 1.79 1.98 34.8 34.8 35.9 37.8 0.66", "36 (5 O) 1.83 2.06 20.9 21.2 21.8 22.6 0.33", "37 (4 O) 1.81 1.89 14.5 14.5 15.1 16.0 0.87", "38 (4 O) 1.84 1.93 13.4 13.4 14.0 14.6 0.59", "39 (4 O) 1.84 1.94 17.1 17.2 18.0 18.6 0.46", "40 (4 O) 1.80 1.85 10.8 10.8 11.2 12.2 0.87", "41 (4 O) 1.84 1.87 16.6 16.7 17.2 18.4 0.55", "42 (5 O) 1.89 1.99 14.9 14.9 15.4 15.8 0.88", "43 (4 O) 1.81 1.86 -14.7 -14.7 -15.2 -16.5 0.17", "44 (5 O) 1.91 1.98 10.1 10.1 10.3 11.3 0.91", "45 (4 O) 1.80 1.93 -15.0 -15.2 -15.8 -16.5 0.85", "46 (5 O) 1.87 2.07 8.0 8.1 8.3 9.3 0.57", "47 (4 O) 1.82 1.93 11.3 11.3 11.7 12.3 0.97"], "mean_size_of_C_Q_MHz": {"all": {"r²SCAN": 16.2, "LAK": 16.2, "HSE06": 16.8, "semicore r²SCAN": 17.7}, "the 17 with 4 O": {"r²SCAN": 16.9, "LAK": 17.0, "HSE06": 17.6, "semicore r²SCAN": 18.5}, "the 7 with 5 O": {"r²SCAN": 14.4, "LAK": 14.5, "HSE06": 14.9, "semicore r²SCAN": 15.7}}}, "⁶⁷Zn": {"columns": "the atom (and its neighbours), its shortest and longest bonds in Å, C_Q in MHz in r²SCAN, LAK, HSE06 and semicore r²SCAN, and η in r²SCAN", "rows": ["48 (4 O) 1.88 2.10 34.7 35.5 35.5 34.6 0.56", "49 (4 O) 1.96 2.05 -22.2 -22.6 -23.1 -22.2 0.71", "50 (4 O) 1.92 2.09 -25.1 -25.4 -26.0 -26.0 0.58", "51 (4 O) 1.89 2.12 31.4 32.0 31.8 32.5 0.94", "52 (4 O) 1.94 2.01 17.6 18.0 18.0 18.0 0.74", "53 (4 O) 1.89 2.06 -21.3 -21.5 -22.3 -23.0 0.55", "54 (5 O) 1.97 2.13 13.7 14.2 14.0 13.0 1.00", "55 (4 O) 1.89 2.04 19.9 20.3 20.3 19.4 0.63", "56 (4 O) 1.91 2.02 -17.8 -18.1 -18.7 -18.4 0.64", "57 (4 O) 2.00 2.06 9.4 9.7 9.5 10.5 0.55", "58 (4 O) 1.90 2.08 35.7 36.4 35.8 36.8 0.12", "59 (4 O) 1.91 2.03 -22.9 -23.2 -23.9 -23.5 0.10", "60 (4 O) 1.97 2.02 24.7 25.2 25.0 26.3 0.60", "61 (4 O) 1.93 2.00 -20.5 -20.9 -21.6 -20.5 0.29", "62 (5 O) 2.00 2.27 -20.0 -20.5 -20.8 -22.5 0.64", "63 (4 O) 1.89 2.06 -21.5 -21.8 -22.5 -22.5 0.65", "64 (4 O) 1.98 2.10 -22.9 -23.3 -23.8 -24.5 0.44", "65 (4 O) 1.97 2.06 24.9 25.5 25.1 25.4 0.29", "66 (4 O) 1.88 2.02 -19.4 -19.5 -20.3 -20.4 0.55", "67 (4 O) 1.90 2.07 -21.9 -22.1 -22.9 -22.2 0.25", "68 (4 O) 1.95 2.00 10.2 10.5 10.5 10.5 0.52", "69 (4 O) 1.94 2.09 30.9 31.6 31.2 31.9 0.14", "70 (4 O) 1.91 2.00 16.6 17.1 17.2 -17.0 0.95", "71 (4 O) 1.87 2.14 -24.9 -25.1 -25.8 -26.0 0.47"], "mean_size_of_C_Q_MHz": {"all": {"r²SCAN": 22.1, "LAK": 22.5, "HSE06": 22.7, "semicore r²SCAN": 22.8}, "the 22 with 4 O": {"r²SCAN": 22.6, "LAK": 23.0, "HSE06": 23.2, "semicore r²SCAN": 23.3}}}, "¹⁷O": {"columns": "the atom (and its neighbours), its shortest and longest bonds in Å, C_Q in MHz in r²SCAN, LAK, HSE06 and semicore r²SCAN, and η in r²SCAN", "rows": ["72 (InZn3) 1.91 2.16 1.78 1.57 1.91 1.77 0.63", "73 (In2GaZn) 1.87 2.52 -2.62 -2.47 -2.67 -2.62 0.61", "74 (In2Zn2) 2.00 2.25 1.85 1.71 1.97 1.85 0.70", "75 (Ga2Zn) 1.87 1.92 5.56 5.24 5.74 5.57 0.46", "76 (InGaZn2) 1.89 2.16 -2.62 -2.51 -2.72 -2.62 0.55", "77 (InZn3) 1.90 2.17 -1.04 -1.01 -1.07 -1.03 0.85", "78 (InZn3) 1.92 2.12 3.22 3.06 3.32 3.20 0.32", "79 (InGaZn) 1.82 2.11 3.86 3.59 4.06 3.86 0.92", "80 (In2GaZn) 1.85 2.31 2.57 2.48 2.69 2.58 0.59", "81 (In4) 2.05 2.29 -1.59 -1.44 -1.72 -1.57 0.79", "82 (In2Ga2) 1.85 2.52 -2.10 -2.02 2.24 -2.10 0.99", "83 (GaZn2) 1.86 1.90 4.04 3.76 4.16 4.04 0.58", "84 (InGa2) 1.82 2.23 5.38 5.04 5.57 5.40 0.38", "85 (GaZn3) 1.89 2.03 1.84 1.77 1.89 1.84 0.30", "86 (InGa2) 1.82 2.09 5.75 5.40 5.97 5.76 0.42", "87 (In2Ga) 1.85 2.20 5.29 4.94 5.50 5.29 0.03", "88 (In2Ga) 1.84 2.12 5.12 4.79 5.30 5.12 0.48", "89 (InGaZn) 1.81 2.17 5.70 5.37 5.87 5.70 0.46", "90 (Ga2Zn2) 1.87 2.07 2.93 2.86 2.98 2.94 0.76", "91 (In2Ga) 1.85 2.11 5.08 4.76 5.29 5.08 0.13", "92 (GaZn2) 1.87 2.03 -1.34 -1.29 -1.44 -1.36 0.74", "93 (In4) 2.11 2.20 -1.39 -1.30 -1.46 -1.40 0.86", "94 (In3) 2.05 2.34 3.52 3.16 3.75 3.51 0.48", "95 (InGa2Zn) 1.84 2.22 1.93 1.83 1.98 1.93 0.52", "96 (Ga3) 1.83 1.84 5.16 4.79 5.39 5.18 0.35", "97 (Ga3Zn) 1.93 2.29 -2.76 -2.67 -2.82 -2.77 0.94", "98 (InGaZn) 1.81 2.03 5.48 5.11 5.68 5.48 0.02", "99 (In2Zn) 1.89 2.14 5.44 5.06 5.68 5.44 0.27", "100 (In2GaZn) 1.88 2.25 2.10 1.99 2.10 2.09 0.25", "101 (InGaZn) 1.85 2.09 5.45 5.16 5.61 5.44 0.44", "102 (In2Ga) 1.81 2.20 3.60 3.46 3.69 3.60 0.67", "103 (InGaZn) 1.80 2.19 -4.20 -3.98 -4.40 -4.21 0.63", "104 (In3) 2.10 2.14 4.22 3.90 4.46 4.22 0.50", "105 (In2GaZn) 2.01 2.19 2.14 2.03 2.21 2.14 0.78", "106 (In3) 2.06 2.13 3.91 3.63 4.13 3.91 0.47", "107 (In2Ga2) 1.91 2.43 2.67 2.58 2.71 2.67 0.95", "108 (GaZn3) 1.85 2.09 -3.12 -3.01 -3.24 -3.13 0.45", "109 (In3Ga) 1.94 2.24 1.38 1.33 1.39 1.37 0.23", "110 (In2Zn2) 1.97 2.16 -1.45 -1.37 -1.58 -1.46 0.13", "111 (Ga2Zn) 1.80 1.99 5.19 4.97 5.30 5.21 0.36", "112 (In2GaZn) 1.91 2.20 1.18 1.12 1.23 1.19 0.80", "113 (GaZn2) 1.79 1.95 3.44 3.26 3.55 3.43 0.78", "114 (In3Zn) 1.96 2.36 -2.32 -2.18 -2.42 -2.29 0.40", "115 (InGa2Zn) 1.89 2.45 3.10 2.94 3.21 3.11 0.63", "116 (In2Zn2) 1.94 2.14 -2.21 -2.10 -2.33 -2.20 0.51", "117 (Ga2Zn) 1.86 1.98 5.08 4.76 5.26 5.09 0.49", "118 (GaZn3) 1.95 2.02 -2.18 -2.09 2.20 2.17 0.99", "119 (In2GaZn) 1.85 2.19 -2.50 -2.38 -2.61 -2.51 0.94", "120 (InGaZn) 1.86 2.13 2.87 2.68 3.02 2.88 0.96", "121 (In2Zn) 1.88 2.05 5.13 4.70 5.37 5.12 0.33", "122 (InGaZn2) 1.94 2.18 3.34 3.25 3.38 3.33 0.30", "123 (In4Zn) 2.14 2.42 -2.33 -2.21 -2.43 -2.31 0.83", "124 (GaZn2) 1.84 1.91 5.82 5.39 5.98 5.82 0.44", "125 (InGa2) 1.83 2.35 5.56 5.27 5.74 5.58 0.20", "126 (In2GaZn) 1.85 2.22 -2.49 -2.34 -2.63 -2.50 0.47", "127 (InGa2Zn) 1.93 2.40 -2.66 -2.52 -2.76 -2.67 0.70", "128 (GaZn2) 1.79 1.97 5.32 4.91 5.50 5.31 0.61", "129 (In3Zn) 1.97 2.27 -2.29 -2.24 2.40 -2.28 0.97", "130 (In2GaZn) 1.84 2.34 -2.27 -2.13 -2.39 -2.28 0.93", "131 (Ga2Zn) 1.81 1.92 5.79 5.43 5.96 5.80 0.17", "132 (In2GaZn) 1.99 2.34 4.99 4.71 5.20 4.99 0.78", "133 (In2Zn) 1.96 2.07 4.33 4.01 4.55 4.32 0.82", "134 (In2GaZn) 1.86 2.27 -2.53 -2.34 -2.72 -2.54 0.78", "135 (Ga2Zn) 1.84 2.05 5.06 4.73 5.23 5.06 0.54", "136 (InGa2) 1.83 2.14 6.19 5.80 6.39 6.21 0.14", "137 (Ga2Zn) 1.81 1.95 4.93 4.62 5.09 4.94 0.68", "138 (In2Zn) 2.00 2.20 5.96 5.62 6.19 5.96 0.23", "139 (InGaZn) 1.84 2.13 -4.36 -4.17 4.54 -4.37 1.00", "140 (In2GaZn) 1.88 2.32 3.19 -3.07 -3.30 -3.20 1.00", "141 (In2Ga) 1.90 2.13 5.68 5.32 5.93 5.68 0.42", "142 (In3Zn) 1.97 2.29 -1.57 -1.56 -1.62 -1.56 0.75", "143 (GaZn2) 1.81 1.89 4.55 4.14 4.73 4.55 0.72", "144 (In2Ga) 1.84 2.19 4.28 3.97 4.52 4.31 0.38", "145 (In3Ga) 1.89 2.36 1.86 1.75 1.97 1.86 0.81", "146 (In2Ga) 1.86 2.22 5.46 5.13 5.68 5.47 0.33", "147 (In2Zn2) 2.00 2.24 -1.97 -1.88 -2.01 -1.95 0.81", "148 (InZn3) 1.93 2.16 -2.44 -2.38 -2.45 -2.41 0.92", "149 (InGaZn2) 1.84 2.36 -3.87 -3.67 -4.05 -3.89 0.60", "150 (In3Ga) 1.94 2.34 2.49 2.29 2.61 2.47 0.46", "151 (Ga2Zn) 1.84 1.97 5.47 5.23 5.61 5.48 0.35", "152 (In3Zn) 2.05 2.23 2.20 2.08 2.38 2.21 0.43", "153 (In3Ga) 1.82 2.43 4.27 4.04 4.42 4.27 0.40", "154 (In2GaZn) 1.98 2.26 2.78 2.66 2.90 2.77 0.36", "155 (Ga2Zn2) 1.93 2.06 3.12 3.07 3.18 3.12 0.60", "156 (Ga2Zn) 1.83 2.04 4.56 4.25 4.74 4.57 0.30", "157 (In2Ga2) 1.86 2.40 4.44 4.27 4.55 4.44 0.28", "158 (In2GaZn) 1.95 2.15 2.19 2.13 2.17 2.18 0.40", "159 (In3Zn) 1.99 2.25 -2.22 -2.06 -2.41 -2.21 0.97", "160 (In2Ga) 1.88 2.20 5.52 5.13 5.81 5.53 0.44", "161 (InGa3) 1.85 2.49 3.56 3.39 3.63 3.57 0.05", "162 (In2Ga2) 1.88 2.42 -3.80 -3.66 3.87 -3.79 0.95", "163 (InGaZn) 1.83 2.10 3.47 3.16 3.71 3.48 0.70", "164 (InGa2Zn) 1.84 2.43 3.52 3.33 3.69 3.56 0.40", "165 (In2GaZn) 1.98 2.44 2.56 2.39 2.69 2.56 0.72", "166 (Ga2Zn) 1.80 1.90 5.47 5.12 5.66 5.49 0.20", "167 (Ga2Zn) 1.84 2.04 5.17 4.82 5.35 5.17 0.18"], "mean_size_of_C_Q_MHz": {"all": {"r²SCAN": 3.59, "LAK": 3.38, "HSE06": 3.72, "semicore r²SCAN": 3.59}, "the 44 with 3 metals": {"r²SCAN": 4.84, "LAK": 4.52, "HSE06": 5.03, "semicore r²SCAN": 4.84}, "the 51 with 4 metals": {"r²SCAN": 2.53, "LAK": 2.41, "HSE06": 2.63, "semicore r²SCAN": 2.53}}}, "run_times": ["r²SCAN ground state, with core levels and field gradients, in VASP (168 atoms): 926 s on 16 vCPUs (AMD EPYC).", "LAK ground state, with core levels and field gradients, in VASP (168 atoms): 609 s on 16 vCPUs (Intel Xeon).", "HSE06 ground state, with core levels and field gradients, in VASP (168 atoms): 4,512 s on 16 vCPUs (AMD EPYC).", "semicore r²SCAN ground state, with core levels and field gradients, in VASP (168 atoms): 4,495 s on 16 vCPUs (Intel Xeon)."]}